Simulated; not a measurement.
{"formula": "Zr2Ni2Ga", "space_group": "P4/mbm", "property": "plasma frequency and Fermi velocity", "method": {"name": "r²SCAN", "program": "The DFT code and BoltzTraP2 26.3.1", "known_error": "In our tests on 28 metals, its plasma frequencies missed the measured ones by 13% in the median and were mostly too high, most of all in the magnets Fe and FeSn, at 1.7 and 2.6 times the measured."}, "notes": ["BoltzTraP2 interpolated the bands from 336 irreducible k-points. The sums over the Fermi surface are at 300 K, without spin–orbit coupling. The plasma frequency is Drude's, unscreened. All electrons are taken to have one mean free path λ, which isn't calculated. Correlations that make electrons heavier are left out."], "structure": {"cell": {"a": 6.961, "c": 3.312}, "sites": [["Zr", "4g", 0.1747, 0.6747, 0], ["Ni", "4h", 0.3744, 0.8744, 0.5], ["Ga", "2b", 0, 0, 0.5]], "relaxed_in": "r²SCAN", "starting_structure": "a calculated one from the Open Quantum Materials Database"}, "values": {"plasma_frequency_eV": 3.61, "rms_fermi_velocity_1e5_m_per_s": 3.76, "resistivity_times_mean_free_path_1e-16_ohm_m2": 15.3, "lowest_plasma_frequency_eV": 2.5, "highest_plasma_frequency_eV": 5.15, "resistivity_times_mean_free_path_along_best_axis_1e-16_ohm_m2": 8.2, "resistivity_times_mean_free_path_along_worst_axis_1e-16_ohm_m2": 26.8}, "ground_state": {"method": "r²SCAN", "program": "dft", "energy_above_hull_meV_per_atom": 25, "magnetic_order": "none"}, "notes_on_the_results": {"notes": ["The plasma frequency is 2.50 eV in the ab plane and 5.15 along c, with a root mean square of 3.61. On their own k-mesh, these sums have 0.57 states per eV and atom at the Fermi level.", "The resistivity times λ is 26.8 × 10⁻¹⁶ Ω m² in the ab plane and 8.20 along c, with a harmonic mean of 15.3."]}, "run_times": {"this_property": ["r²SCAN single point with band energies (10 atoms, 256 k-points, bands at 60 k-points): 17 s on 4 vCPUs (AMD EPYC).", "r²SCAN single point with band energies, 4 runs (10 atoms, 256 k-points): from 9 s (bands at 140 k-points) to 18 s (bands at 320 k-points) on 16 vCPUs (AMD EPYC), summing to 56 s.", "BoltzTraP2, band interpolation and Boltzmann transport, 3 runs (10 atoms, 9 bands): from 4 s (60 irreducible k-points) to 5 s (336 irreducible k-points) on 4 vCPUs (AMD EPYC), summing to 13 s.", "Together these used 17 vCPU-minutes."]}}